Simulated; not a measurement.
{"formula": "CaAgMoCl6", "space_group": "P-31c", "property": "electric field gradients and quadrupole couplings", "method": {"name": "r²SCAN+U+rVV10 (U = 2.7 eV on Mo)", "program": "dft", "known_error": "In our tests on 74 crystals, none a known magnet or with a U, 83 quadrupole couplings lay typically 10% from the measured ones, but small ones can be far off, and in four salts with nearly degenerate d orbitals Fe's Mössbauer splittings were mostly 1.6 to 3 times too large."}, "notes": ["The gradients are for atoms at rest. Vzz is the tensor's principal value of largest size. A coupling is the size of eQVzz/h, for the isotope's tabulated quadrupole moment Q (Stone, IAEA, INDC(NDS)-0833, 2021).", "The gradients are those of the magnetic state, whose order, uneven filling of the orbitals or slight distortion can give a site a gradient or an asymmetry that the structure's symmetry forbids. Where it makes a site's atoms differ, the largest is given. An NQR line leaves out the hyperfine field of that order, which would split it.", "The remaining notes are on the crystal's structure and ground state.", "r²SCAN+U+rVV10 can choose the wrong magnetic order, or give one to a crystal that really has none."], "caution": "The crystal's structure or ground state is in some doubt; see the notes after the results.", "structure": {"cell": {"a": 6.622, "c": 11.656}, "sites": [["Ag", "2b", 0, 0, 0], ["Ca", "2c", "1/3", "2/3", 0.25], ["Mo", "2d", "2/3", "1/3", 0.25], ["Cl", "12i", 0.0275, 0.3617, 0.6269]], "relaxed_in": "r²SCAN+U+rVV10 (U = 2.7 eV on Mo)", "starting_structure": "a calculated one from the Alexandria database"}, "values": {"sites": {"Ag": {"Vzz_1e21_V_per_m2": -0.152, "asymmetry": 0.0}, "Ca": {"Vzz_1e21_V_per_m2": 0.95, "asymmetry": 0.0, "isotope": "43Ca", "quadrupole_coupling_size_MHz": 0.936, "highest_NQR_line_MHz": 0.201}, "Mo": {"Vzz_1e21_V_per_m2": -0.27, "asymmetry": 0.0, "isotope": "95Mo", "quadrupole_coupling_size_MHz": 0.142, "highest_NQR_line_MHz": 0.042}, "Cl": {"Vzz_1e21_V_per_m2": 11.1, "asymmetry": 0.68, "Vzz_axis": "towards a neighbouring Mo", "isotope": "35Cl", "quadrupole_coupling_size_MHz": 21.9, "highest_NQR_line_MHz": 11.8}}}, "ground_state": {"method": "r²SCAN+U+rVV10", "program": "dft", "energy_above_hull_meV_per_atom": 19, "magnetic_order": "ferromagnetic", "kind_of_order_is_decided_in_this_method": false}, "notes_on_the_results": {"notes": ["By Löwdin's projections, Cl's p orbital along the axis of Vzz holds 1.72 electrons, and the two across it 1.89 each on average. These counts move charge from anions to cations, so they compare only between sites with like neighbours, and to about 0.03 electron. In our tests an imbalance of under 0.2 electron followed the gradient poorly.", "The remaining notes are on the crystal's structure and ground state.", "The magnetic order is undecided, since the lowest states are too close to rank with confidence.", "The gap depends on the order: in r²SCAN+U+rVV10 and on the same k-points, another state, with opposed spins and no net moment, has a gap that is 0.15 eV wider.", "The gap in r²SCAN+U+rVV10 may be too narrow, but a U on Mo or W can also open a gap in a crystal that is really a metal."]}, "run_times": {"this_property": ["r²SCAN+U+rVV10 single point with electric field gradients (18 atoms, 144 k-points, spin-polarised): 41 s on 16 vCPUs (Intel Xeon).", "r²SCAN+U+rVV10 single point (18 atoms, 144 k-points, spin-polarised): 51 s on 16 vCPUs (Intel Xeon).", "Together these used 25 vCPU-minutes."]}}